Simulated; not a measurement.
{"formula": "Ca2Pd6ZnB", "space_group": "R-3m", "property": "electric field gradients and quadrupole couplings", "method": {"name": "r²SCAN", "program": "our DFT code", "known_error": "In our tests on 74 crystals, 83 quadrupole couplings of various elements lay typically 10% from the measured ones, and within 25% four times in five, though small ones can be far off."}, "notes": ["The gradients are for atoms at rest. Vzz is the tensor's principal value of largest size. A coupling is the size of eQVzz/h, for the isotope's tabulated quadrupole moment Q (Stone, IAEA, INDC(NDS)-0833, 2021).", "The gradient at Pd is what is left of large parts that cancel. In our repeats of gradients over 0.3 × 10²¹ V/m² that passed our other checks, our DFT code's and VASP's sizes differed by over a quarter at 3 of 36 sites of Pd and 12 of 55 of Pt."], "caution": "Some of these results are doubtful; see the notes after them.", "structure": {"cell": {"a": 5.711, "c": 18.743}, "sites": [["Ca", "6c", 0, 0, 0.2803], ["Pd", "18h", 0.1611, 0.8389, 0.1046], ["Zn", "3a", 0, 0, 0], ["B", "3b", 0, 0, 0.5]], "relaxed_in": "r²SCAN", "starting_structure": "a calculated one from the Alexandria database"}, "values": {"sites": {"Ca": {"Vzz_1e21_V_per_m2": 1.14, "asymmetry": 0.0, "isotope": "43Ca", "quadrupole_coupling_size_MHz": 1.12, "highest_NQR_line_MHz": 0.241}, "Pd": {"Vzz_1e21_V_per_m2": -8.39, "asymmetry": 0.09, "isotope": "105Pd", "quadrupole_coupling_size_MHz": 134, "highest_NQR_line_MHz": 40.1}, "Zn": {"Vzz_1e21_V_per_m2": -7.66, "asymmetry": 0.0, "isotope": "67Zn", "quadrupole_coupling_size_MHz": 22.6, "highest_NQR_line_MHz": 6.78}, "B": {"Vzz_1e21_V_per_m2": -0.34, "asymmetry": 0.0, "Vzz_axis": "along c", "isotope": "11B", "quadrupole_coupling_size_MHz": 0.333, "highest_NQR_line_MHz": 0.166}}}, "ground_state": {"method": "r²SCAN", "program": "our DFT code", "energy_above_hull_meV_per_atom": 91, "magnetic_order": "none"}, "notes_on_the_results": {"notes": ["By Löwdin's projections, B's p orbital along the axis of Vzz holds 0.90 electrons, and the two across it 0.80 each on average. These counts move charge from anions to cations, so they compare only between sites with like neighbours, and to about 0.03 electron. In our tests an imbalance of under 0.2 electron followed the gradient poorly.", "At Ca, Pd and Zn, a coarser mesh of k-points may change the gradient by up to a quarter, or by 0.04 × 10²¹ V/m² where it is small."]}, "run_times": {"this_property": ["Our DFT code, r²SCAN single point with electric field gradients, 2 runs (10 atoms): 9 s (11×11×11 k-mesh) and 11 s (2,560 k-points) on 16 vCPUs (AMD EPYC).", "Our DFT code, r²SCAN single point (10 atoms, 675 k-points): 29 s on 4 vCPUs (Intel Xeon).", "Together these used 7.3 vCPU-minutes."]}}